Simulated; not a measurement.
{"formula": "Sc2MgCoC", "space_group": "P4/mmm", "property": "orbital make-up of the electronic states", "method": {"name": "r²SCAN, with Löwdin's projections of the states", "program": "our DFT code", "known_error": "In our tests on 61 crystals, our DFT code and VASP agreed within 0.05 eV on a centre and 1 point on a share nine times in ten, but another choice of orbitals often changes a share by 10 to 60% of itself, and typically moves a centre by 0.1 eV, or by 0.3 for an early metal's d and 0.7 for a metal's p."}, "notes": ["Our DFT code projects the states on free atoms' orbitals, made orthogonal by Löwdin's method, and our own script averages over energy, so counts and shares are approximate.", "A shell's centre is the mean energy of the middle 80% of its filled states, over all its element's atoms, and its marks are the means around their 10% and 90% points. Its count includes its share of the bonds, so a formally empty shell has one too.", "Energies are from the Fermi level, and states are counted down to −12 eV, or −17 for Sc 3d and C 2p. A shell may have gaps between its marks, so its centre is a mean and needn't be a level. Weight in a distant band can pull a mark far out, and the centre too.", "Densities of states are of both spins, and are converged to about 5%, except beside narrow peaks and in dips. Those at the Fermi level are averaged over about 0.1 eV, so beside a steep edge they take in its tail.", "The rest of the states lies in shells that aren't named, such as most elements' outer s, or in no orbital, as between the atoms. Most metals' empty p shells aren't projected on, so their neighbours' counts and shares take in part of that weight.", "The d shell of Sc is wide enough to take in part of the neighbours' states, so its weight in the filled states and at the Fermi level can be too high.", "The remaining notes are on the crystal's structure and ground state.", "r²SCAN puts the magnetic metals Cr, Fe and Co too low in energy beside many of their compounds, so one that has been made can seem unstable, most of all where that element is among its competing phases.", "r²SCAN can give a metal moments that are too large, or that the real one lacks, and can choose the wrong order."], "structure": {"cell": {"a": 4.658, "c": 3.67}, "sites": [["Sc", "2e", 0, 0.5, 0.5], ["Mg", "1a", 0, 0, 0], ["Co", "1c", 0.5, 0.5, 0], ["C", "1d", 0.5, 0.5, 0.5]], "relaxed_in": "r²SCAN", "starting_structure": "a calculated one from the Alexandria database"}, "values": {"filled_shells": {"Sc 3d": {"electrons_per_atom": 2.0, "centre_eV": -1.93, "lower_mark_eV": -5.3, "upper_mark_eV": -0.3}, "Co 3d": {"electrons_per_atom": 7.7, "centre_eV": -2.61, "lower_mark_eV": -4.8, "upper_mark_eV": -1.2}, "C 2p": {"electrons_per_atom": 3.5, "centre_eV": -3.9, "lower_mark_eV": -5.6, "upper_mark_eV": -1.9}}, "states_at_the_fermi_level_per_eV_per_atom": 0.41, "mean_states_per_eV_per_atom_in_ranges_from_the_fermi_level": {"−1.5 to 0 eV": 0.53, "−0.3 to 0 eV": 0.43, "0 to 0.3 eV": 0.62, "0 to 1.5 eV": 0.93}, "shares_at_the_fermi_level_percent": {"Sc 3d": 58, "Co 3d": 22, "C 2p": 5, "the rest": 15}, "states_at_the_fermi_level_per_eV_per_atom_of_its_element": {"Sc 3d": 0.59, "Co 3d": 0.44, "C 2p": 0.099}}, "ground_state": {"method": "r²SCAN", "program": "our DFT code", "energy_above_hull_meV_per_atom": 127, "magnetic_order": "antiferromagnetic"}, "notes_on_the_results": {"notes": ["Within 1.5 eV of the Fermi level the density of states, per eV and atom and averaged over about 0.1 eV, is highest (1.58) at +1.25 eV. Within 1.5 eV of the Fermi level it is lowest (0.34) at −0.50 eV."]}, "run_times": {"this_property": ["Our DFT code, r²SCAN single point with density of states (10 atoms, 320 k-points, 1,764-point k-mesh for the density of states, spin-polarised): 17 s on 16 vCPUs (AMD EPYC)."]}}